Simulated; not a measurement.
{"formula": "ZnMnCr2O6", "space_group": "R3", "property": "lattice thermal conductivity", "of": {"temperature_K": 300}, "method": {"name": "the phonons' Boltzmann equation with three-phonon, four-phonon and isotope scattering but none by spins, and wave-like tunnelling between branches, on forces from r²SCAN+U", "program": "The DFT code, phono3py 4.13 and FourPhonon 1.3, with our own scripts for the force constants", "known_error": "In our test of r²SCAN near 300 K on 44 crystals that are bonded in three dimensions, it lay typically 13% above single crystals' measured values and 50% above polycrystals', and one in ten was off by a factor of 2. None of those was a metal or a magnet, or held hydrogen."}, "notes": ["The conductivity is a mean over directions, for the perfect lattice as it is at 0 K, whether or not that survives to this temperature.", "The force constants were fitted to the forces in 142 randomly displaced supercells, with Born charges found by perturbation theory with PBEsol+U, on the crystal as relaxed in that, with a U of 2.8 eV on Cr and 3.9 eV on Mn.", "The forces are those of the ferromagnetic state that was calculated, at 0 K. Heat that the spins carry is left out, and so is their scattering of phonons. That scattering would lower the lattice's part, above all where the spins are disordered. In our test at 300 K, MnF₂, MnO and MnTe, and NiO and Fe₂O₃ with a U, came out at 0.7 to 1.4 times their measured conductivities, but Cr₂O₃ at 3.4 times.", "The strongest bonds set the cubic forces' share, which says little of a loosely held atom.", "The carriers' medians are weighted by the heat that each mode carries, and that of the free path needn't be the product of the other two. These medians follow whichever modes still carry the heat, so more scattering can raise them.", "Branches are counted from the lowest at each wavevector.", "The phonons' mesh has 1,089 wavevectors, and a listed mode's share of the heat is that of all its equivalent wavevectors together. The modes nearest Γ also stand for the longer waves that the mesh misses, so their shares, and those of the lowest frequencies, depend on the mesh.", "Tunnelling between branches is in the conductivity, and is left out of the shares of the heat and of the medians.", "The grains' walls are taken to scatter every phonon. The values by axis within one grain include tunnelling.", "The crystal is taken as perfectly ordered, and any mixing of its elements on one kind of site, as in a solid solution, would usually lower the conductivity, and greatly if their masses differ widely.", "An element's sites are numbered in the order in which the structure lists them.", "The heat capacity and the diffusivity too are the vibrations' alone.", "Wavevectors q are in the reciprocal axes of the conventional cell.", "The remaining notes are on the crystal's structure and ground state.", "In our tests on oxides, the gap in r²SCAN with a U missed measured ones by 0.5 eV on average, and was about as often too wide as too narrow.", "r²SCAN+U can choose the wrong magnetic order, or give one to a crystal that really has none."], "values": {"conductivity_W_per_m_K": 13, "conductivity_by_axis_W_per_m_K": {"a": 14, "b": 14, "c": 13}, "isotopically_pure_conductivity_W_per_m_K": 14, "conductivity_in_100_nm_grains_W_per_m_K": 7.0, "conductivity_by_axis_within_one_100_nm_grain_W_per_m_K": {"a": 7.2, "b": 7.2, "c": 6.4}, "frequency_below_which_heat_is_carried_in_100_nm_grains_cm-1": {"50%": 106, "90%": 279}, "percent_of_heat_by_the_lowest_three_branches_in_100_nm_grains": 70, "lattice_thermal_diffusivity_mm2_per_s": 4.4, "isochoric_heat_capacity_MJ_per_m3_K": 3.09, "heat_carriers": {"median_free_path_nm": 95, "median_speed_km_per_s": 4.1, "median_lifetime_ps": 18, "percent_of_heat_capacity_that_carries_half_the_heat": 0.43}, "frequency_below_which_heat_is_carried_cm-1": {"50%": 78, "90%": 225}, "percent_of_heat_by_frequency_cm-1": {"0 to 50": 21, "50 to 100": 47, "100 to 150": 15, "150 to 200": 4, "200 to 250": 5, "250 to 300": 4, "over 300": 4}, "percent_of_heat_by_branch": {"1": 24, "2": 34, "3": 26, "4": 3, "5": 1, "6": 3, "7 to 30": 9}, "modes_that_carry_the_most_heat": [{"branch": 3, "at": "q = (1/11, 0, 0)", "equivalent_wavevectors": 6, "frequency_cm-1": 57, "speed_km_per_s": 8.1, "lifetime_ps": 51, "percent_of_heat": 9.4}, {"branch": 2, "at": "q = (1/11, 0, 0)", "equivalent_wavevectors": 6, "frequency_cm-1": 32, "speed_km_per_s": 4.5, "lifetime_ps": 86, "percent_of_heat": 4.8}, {"branch": 3, "at": "q = (0, 0, 1/3)", "equivalent_wavevectors": 2, "frequency_cm-1": 62, "speed_km_per_s": 7.3, "lifetime_ps": 64, "percent_of_heat": 4.4}, {"branch": 1, "at": "q = (1/11, 0, 0)", "equivalent_wavevectors": 6, "frequency_cm-1": 29, "speed_km_per_s": 4.3, "lifetime_ps": 71, "percent_of_heat": 3.7}, {"branch": 1, "at": "q = (0, 1/11, 1/3)", "equivalent_wavevectors": 6, "frequency_cm-1": 45, "speed_km_per_s": 4.1, "lifetime_ps": 75, "percent_of_heat": 3.6}, {"branch": 2, "at": "q = (0, 1/11, 1/3)", "equivalent_wavevectors": 6, "frequency_cm-1": 48, "speed_km_per_s": 4.4, "lifetime_ps": 54, "percent_of_heat": 3.0}, {"branch": 3, "at": "q = (1/11, 0, 1/3)", "equivalent_wavevectors": 6, "frequency_cm-1": 85, "speed_km_per_s": 7.5, "lifetime_ps": 18, "percent_of_heat": 3.0}, {"branch": 2, "at": "q = (1/11, 0, 1/3)", "equivalent_wavevectors": 6, "frequency_cm-1": 46, "speed_km_per_s": 4.2, "lifetime_ps": 47, "percent_of_heat": 2.4}], "heat_capacity_weighted_anharmonic_linewidth_percent_of_frequency": 0.92, "cubic_forces_at_classical_thermal_displacements_percent_of_harmonic": 13, "four_phonon_percent_of_heat_carrying_phonons_scattering": 7, "tunnelling_percent_of_conductivity": 1}, "structure": {"cell": {"a": 4.999, "c": 13.525}, "sites": [["Zn", "3a", 0, 0, 0], ["Mn", "3a", 0, 0, 0.4803], ["Cr", "3a", 0, 0, 0.2822], ["Cr", "3a", 0, 0, 0.7903], ["O", "9b", 0.0161, 0.2998, 0.3861], ["O", "9b", 0.0205, 0.674, 0.5468]], "relaxed_in": "r²SCAN+U (U = 1.7 eV on Mn and 1 eV on Cr)", "starting_structure": "a calculated one from the Alexandria database"}, "ground_state": {"method": "r²SCAN+U", "program": "dft", "energy_above_hull_meV_per_atom": 48, "magnetic_order": "ferromagnetic"}, "notes_on_the_results": {"notes": ["The conductivity would be 7% higher without four-phonon scattering, and 1% lower in the relaxation-time approximation.", "Our own correction for the longest sound waves, which phono3py's mesh samples poorly, gives 16% of the conductivity.", "By the fitted force constants, the lowest optical mode at Γ is 141 cm⁻¹, moving the atoms mostly along c, with 74% of its kinetic energy on Zn and 11% on Cr (11% on Cr1); and the lowest mode of the waves that double the cell, at q = (1/2, 0, 1/2), is 117 cm⁻¹, moving the atoms mostly along c, with 83% of its kinetic energy on Zn and 10% on Cr. A mode can be low because its atoms are heavy, so these shares needn't show which atom is held most loosely.", "A separate calculation of its harmonic spectrum, by frozen waves, found no imaginary mode at its own wavevectors."]}, "run_times": {"this_property": ["Drawing of randomly displaced supercells: 2 s on 4 vCPUs (Intel Xeon).", "r²SCAN+U single point, 146 runs (spin-polarised): from 10 s (40 atoms, 12 k-points) to 80 s (50 atoms, 16 k-points) on 16 vCPUs (Intel Xeon), summing to 49 min.", "PBEsol+U single point, 2 runs (10 atoms, spin-polarised): 7 s (98 k-points) and 20 s (432 k-points) on 4 vCPUs (Intel Xeon).", "PBEsol+U relaxation (10 atoms, 98 k-points, spin-polarised, 6 steps): 13 s on 4 vCPUs (Intel Xeon).", "PBEsol+U single point with band energies, 2 runs (10 atoms, 432 k-points, spin-polarised): 18 s (bands at 29 k-points) and 25 s (bands at 92 k-points) on 4 vCPUs (Intel Xeon).", "PBEsol+U DFPT permittivity and Born charges with their ground state (10 atoms, 6×6×6 k-mesh, further k-points of its own for the field's response, spin-polarised): 28 s on 16 vCPUs (Intel Xeon).", "phono3py and FourPhonon, phonon Boltzmann transport with three-phonon scattering and randomly sampled four-phonon processes, after a fit of force constants to given forces (10 atoms, 1,089 three-phonon q-points): 3.7 min on 16 vCPUs (AMD EPYC).", "Together these used 14 vCPU-hours."]}}